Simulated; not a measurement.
{"formula": "FePd2Zn", "space_group": "P4/mmm", "property": "band gap", "method": {"name": "HSE06, without phonons or spin–orbit coupling", "program": "dft", "known_error": "In our tests HSE06 closed several narrow gaps, of up to 0.3 eV, and an optical one of 0.75 eV. A zero can also be false where the real crystal has a lower symmetry."}, "notes": ["The remaining notes are on the crystal's structure and ground state.", "r²SCAN puts the magnetic metals Cr, Fe and Co too low in energy beside many of their compounds, so one that has been made can seem unstable, most of all where that element is among its competing phases.", "r²SCAN can give a metal moments that are too large, or that the real one lacks, and can choose the wrong order."], "structure": {"cell": {"a": 2.797, "c": 7.076}, "sites": [["Fe", "1a", 0, 0, 0], ["Pd", "2h", 0.5, 0.5, 0.2528], ["Zn", "1b", 0, 0, 0.5]], "relaxed_in": "r²SCAN", "starting_structure": "a calculated one from the Alexandria database"}, "values": {"band_gap_eV": 0.0}, "ground_state": {"method": "r²SCAN", "program": "dft", "energy_above_hull_meV_per_atom": 26, "band_gap_eV": 0.0, "magnetic_order": "ferromagnetic"}, "notes_on_the_results": {"notes": ["Neither spin has a gap at the Fermi level in HSE06."]}, "run_times": {"this_property": ["HSE06 single point with band energies (4 atoms, 288 k-points, bands at 6 k-points, spin-polarised): 4.5 min on 16 vCPUs (AMD EPYC).", "HSE06 single point (4 atoms, 288 k-points, spin-polarised): 72 s on 16 vCPUs (AMD EPYC).", "Together these used 90 vCPU-minutes."]}}